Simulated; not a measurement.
{"formula": "Rh4Zn2AlSn", "space_group": "P4/mmm", "property": "surface energy and work function", "of": {"face": "(1 0 1)", "terminations": ["2 Zn, with 2 Rh at 0.88 Å beneath it as cut", "2 Rh, with AlSn at 0.88 Å beneath it as cut"]}, "method": {"name": "r²SCAN on a slab", "program": "dft", "known_error": "In our r²SCAN tests, work functions were 0.2 eV too low on average and up to 0.7 (37 faces of 16 crystals), and five elements' mean surface energies within 21% of measurement; compounds' are untested."}, "notes": ["The surface stress is rough: in our test on one face of a metal, it went from 0.8 to 1.9 N/m with the mesh and the thickness.", "The cut breaks 25.0 Rh–Zn (2.60 to 2.66 Å), 15.6 Rh–Rh (2.94 to 3.04 Å), 9.4 Zn–Al (3.04 to 3.05 Å), 9.4 Zn–Sn (3.04 to 3.05 Å), 6.2 Rh–Al (2.60 Å) and 6.2 Rh–Sn (2.66 Å) bonds per nm², for the two new faces together.", "The slab's two sides differ, so its energy and stress are their means, and any pair of numbers is in the order of the terminations.", "The slab is bare and stoichiometric. A learned potential (PET-OMat) chose its cut and starting positions, from which r²SCAN relaxed it, with its middle held. A reconstruction may have been missed, and no other thickness was tried.", "The values leave out spin–orbit coupling."], "values": {"mean_surface_energy_J_per_m2": 2.12, "work_function_eV": [4.28, 4.65], "mean_tensile_surface_stress_averaged_over_directions_N_per_m": 1.8, "outer_atoms_move_out_from_slab_middle_A": [{"Zn": -0.09}, {"Rh": -0.18}]}, "structure": {"cell": {"a": 4.298, "c": 6.091}, "sites": [["Rh", "4i", 0, 0.5, 0.2583], ["Zn", "1a", 0, 0, 0], ["Zn", "1d", 0.5, 0.5, 0.5], ["Al", "1b", 0, 0, 0.5], ["Sn", "1c", 0.5, 0.5, 0]], "relaxed_in": "r²SCAN", "starting_structure": "a calculated one from the Open Quantum Materials Database", "slab": {"atoms": 24, "thickness_A": 10.5, "surface_cell": {"a": 4.3, "b": 7.45, "gamma": 90.0}}}, "ground_state": {"method": "r²SCAN", "program": "dft", "energy_above_hull_meV_per_atom": 6, "magnetic_order": "none"}, "notes_on_the_results": {"notes": ["Another cut of this face gives 2.04 J/m².", "Another cut of this face gives 2.13 J/m², as the mean of its two sides."]}, "run_times": {"this_property": ["The learned potential PET-OMat, first guess at the structure, which DFT may not use (8 atoms): 7 s on 4 vCPUs (Intel Xeon).", "The learned potential PET-OMat, screening and relaxations of candidate slabs, 4 runs (at most 112 atoms): from 16 s (1 face) to 1.9 min (13 faces) on 16 vCPUs (Intel Xeon), summing to 3.1 min.", "r²SCAN relaxation in a fixed cell, 5 runs (cell with vacuum): from 22 s (24 atoms, 45 k-points, 5 steps) to 85 s (48 atoms, 36 k-points, 5 steps) on 16 vCPUs, summing to 3.5 min.", "r²SCAN single point, 7 runs: from 9 s (16 atoms, 891 k-points) to 1.8 min (48 atoms, 81 k-points, cell with vacuum) on 16 vCPUs, summing to 6.4 min.", "r²SCAN single point, 2 runs (8 atoms): 31 s (1,872 k-points) and 53 s (1,976 k-points) on 4 vCPUs (Intel Xeon).", "Together these used 3.6 vCPU-hours.", "These runs were for 5 cuts of its faces together."]}}